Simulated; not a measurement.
{"material": "amorphous Nb₆₀La₃₄Ti₆ oxide", "family": "optical oxide films and glasses", "design": {"base": "Nb", "second": "La", "second_percent": 34, "third": "Ti", "third_percent": 6, "fourth": null, "fourth_percent": 0}, "nominal_atomic_percent": {"La": 10.86, "Nb": 19.17, "O": 68.05, "Ti": 1.92}, "method": "One cell of this glass, which learned potentials quenched from the melt and DFT then relaxed. One cell's values scatter about the glass's. Springs kept the hot anions from pairing. So fast a quench leaves more disorder than a real glass has, and the composition may really crystallise or unmix. VASP then calculated the cells in r²SCAN+rVV10 at one k-point, without spin. A cell counts as relaxed if no force is over 0.15 eV/Å. A learned potential proposes how the ions follow a strain or a field, and directions in which it slides are pinned. That can leave one cell's modulus a fifth too high. The moduli are Voigt's averages, an upper bound. Neighbours are counted within 1.32 times the cation's usual distance to its three nearest anions, and their means are over the cations. The mean bond length averages each kind of bond's median. The formation energy is from the elements' crystals and molecules, whose runs had their own cutoff and k-meshes, with no correction. The electrons' responses are plain r²SCAN's. The spectrum is of independent electrons on a finer mesh, with the empty bands raised by HSE06's shift. Tauc's line is fitted where α is 30,000 to 200,000 per cm, and no gap is given where it ends well below the cells' lowest transitions. The index is at 633 nm, from ε∞ in a finite field, with that spectrum's dispersion.", "check_against_measurements": {"summary": "Against measurements on dense films and bulk glasses of oxides and oxynitrides, this method's mean error, and its root-mean-square error in a change, were: density 1% low and 5% (45 cases); Young's modulus 18% low and 21% (29 cases); index 1% high and 3% (34 cases); dielectric constant κ 3% low and 37% (76 cases); Tauc gap 13% low and 23% (31 cases, and 1 with no value). Over amorphous materials of all sorts, they were 1% high and 2% for 50 bond lengths, and 1% high and 13% for 53 coordination numbers. No formation energy or thermal conductivity was compared.", "properties": {"density": {"bar": "met", "least_change_taken_as_resolved": "12%"}, "Young's modulus": {"bar": "missed, with an error in a change of 21% (23% among films), against a bar of 11% and 64% for predicting no change", "least_change_taken_as_resolved": "26%"}, "refractive index": {"bar": "missed, with an error in a change of 4.1% among films, against a bar of 3.5% and 19% for predicting no change", "least_change_taken_as_resolved": "7%"}, "dielectric constant κ": {"bar": "missed, with an error in a change of 37% (45% among films), against a bar of 15% and 90% for predicting no change", "least_change_taken_as_resolved": "57%"}, "Tauc gap": {"bar": "missed, with an error in a change of 23%, against a bar of 9% and 39% for predicting no change", "least_change_taken_as_resolved": "26%"}, "mean bond length": {"bar": "missed, with an error in a change of 2.7% among films, against a bar of 2% and 22% for predicting no change", "least_change_taken_as_resolved": "4%"}, "mean coordination number": {"bar": "missed, with an error in a change of 13% (15% among films), against a bar of 10% and 69% for predicting no change", "least_change_taken_as_resolved": "17%"}}}, "known_limit": "In the comparison with measurements, five of nine films with much La or Zr had a calculated κ of 1.6 to 1.8 times the measured one, though two of LaLuO₃ had a third too little. So a rise in κ that comes from adding either may not be real.", "atoms_in_the_cell": {"La": 11, "Nb": 19, "O": 68, "Ti": 2}, "density_g_per_cm3": 5.295, "youngs_modulus_gpa": 78.131, "mean_coordination": 6.438, "mean_bond_length_angstrom": 2.209, "formation_energy_ev_per_atom": -3.235, "static_dielectric_constant": 24.007, "refractive_index": 2.157, "tauc_gap_ev": 4.333, "bulk_modulus_gpa": 65.965, "shear_modulus_gpa": 29.991, "electronic_dielectric_constant": 4.447, "hse06_gap_between_levels_at_gamma_ev": 4.088, "failures": [], "structure_from_the_learned_potential": {"cubic_cell_side_angstrom": 11.238, "positions_angstrom": {"La": [[8.978, 5.559, 7.484], [3.669, 10.531, 0.945], [6.765, 3.556, 5.191], [0.511, 5.071, 2.126], [7.499, 9.438, 7.386], [1.264, 8.635, 3.818], [8.823, 1.604, 8.237], [3.923, 3.34, 1.415], [1.174, 3.468, 9.313], [3.446, 0.869, 5.383], [3.344, 9.114, 8.055]], "Nb": [[6.699, 4.069, 10.083], [0.895, 11.01, 9.834], [6.343, 0.701, 3.18], [2.87, 6.278, 11.151], [9.451, 10.335, 1.144], [3.766, 5.101, 7.89], [9.821, 2.728, 0.173], [9.548, 10.56, 4.562], [5.885, 7.358, 9.64], [4.638, 8.685, 4.061], [4.242, 1.532, 9.194], [6.174, 6.036, 1.917], [5.915, 6.726, 6.212], [11.052, 9.293, 7.327], [0.765, 0.798, 2.353], [0.681, 6.086, 6.015], [6.643, 10.229, 10.471], [11.123, 2.612, 5.508], [3.518, 4.993, 4.454]], "O": [[7.43, 11.156, 8.836], [7.28, 2.453, 2.937], [3.301, 2.095, 10.712], [4.031, 0.36, 7.669], [3.46, 9.55, 5.3], [10.002, 1.131, 1.47], [5.14, 0.279, 10.339], [5.851, 2.568, 9.127], [8.021, 5.966, 2.489], [3.872, 3.196, 4.779], [9.164, 2.946, 4.763], [8.322, 0.155, 3.203], [1.391, 1.6, 5.745], [8.227, 2.661, 10.456], [2.501, 5.696, 9.15], [1.155, 7.958, 6.502], [1.024, 9.198, 8.79], [1.583, 7.049, 0.915], [7.415, 5.901, 5.507], [4.245, 5.839, 1.085], [5.495, 9.197, 8.839], [1.686, 1.106, 8.879], [8.061, 5.176, 9.653], [8.831, 8.856, 4.432], [1.186, 2.546, 2.179], [0.506, 4.211, 4.895], [5.659, 10.163, 3.372], [7.514, 8.608, 9.905], [6.037, 8.576, 5.687], [10.768, 1.666, 10.168], [1.245, 0.184, 0.627], [11.196, 10.025, 5.471], [2.632, 5.166, 6.345], [10.643, 7.144, 2.826], [10.757, 10.192, 2.7], [10.788, 4.22, 10.986], [5.907, 7.562, 2.842], [0.176, 5.342, 7.675], [4.023, 7.602, 10.21], [2.181, 4.493, 0.163], [10.231, 6.398, 5.483], [2.67, 4.634, 2.879], [7.862, 3.495, 7.242], [3.457, 3.255, 8.231], [5.568, 9.392, 0.471], [4.388, 6.838, 4.834], [2.641, 10.283, 10.128], [2.184, 11.238, 3.246], [9.585, 8.262, 7.56], [6.202, 4.094, 0.63], [4.441, 7.021, 7.656], [10.631, 10.926, 8.201], [5.309, 4.867, 3.299], [10.682, 2.783, 7.29], [8.726, 11.222, 6.061], [8.703, 8.682, 1.67], [5.315, 5.277, 9.336], [10.656, 1.161, 4.017], [5.895, 1.194, 4.875], [4.914, 1.168, 2.074], [10.436, 10.115, 10.904], [9.698, 3.524, 2.031], [7.812, 11.106, 0.513], [5.17, 4.881, 6.401], [6.435, 6.741, 0.096], [1.759, 6.425, 4.312], [6.951, 7.031, 7.868], [3.354, 8.701, 2.713]], "Ti": [[9.095, 2.176, 3.113], [8.95, 7.478, 3.032]]}}, "structure_relaxed_by_dft": {"cubic_cell_side_angstrom": 11.197, "positions_angstrom": {"La": [[8.922, 5.476, 7.451], [3.687, 10.537, 0.898], [6.703, 3.508, 5.135], [0.471, 5.06, 2.069], [7.508, 9.37, 7.37], [1.275, 8.59, 3.666], [8.792, 1.596, 8.198], [3.876, 3.342, 1.446], [1.075, 3.604, 9.236], [3.471, 0.839, 5.296], [3.349, 9.109, 7.945]], "Nb": [[6.594, 3.944, 10.056], [0.897, 11.11, 9.758], [6.351, 0.677, 3.101], [2.843, 6.315, 11.124], [9.382, 10.277, 1.14], [3.784, 5.065, 7.924], [9.771, 2.713, 0.179], [9.56, 10.49, 4.559], [5.856, 7.37, 9.625], [4.648, 8.631, 3.995], [3.95, 1.4, 9.225], [6.162, 5.973, 1.904], [5.896, 6.689, 6.191], [11.089, 9.264, 7.359], [0.767, 0.777, 2.313], [0.708, 6.112, 6.051], [6.61, 10.231, 10.427], [11.095, 2.615, 5.484], [3.488, 4.967, 4.491]], "O": [[7.465, 11.092, 8.817], [7.269, 2.427, 2.868], [3.228, 1.975, 10.86], [3.951, 0.352, 7.563], [3.44, 9.475, 5.225], [9.979, 1.113, 1.456], [5.184, 0.317, 10.31], [5.666, 2.529, 9.183], [8.011, 5.874, 2.436], [3.897, 3.159, 4.746], [9.132, 2.892, 4.752], [8.338, 0.14, 3.211], [1.428, 1.636, 5.696], [8.159, 2.572, 10.481], [2.47, 5.732, 9.103], [1.235, 7.92, 6.701], [1.087, 9.277, 8.898], [1.558, 7.098, 0.942], [7.399, 5.856, 5.48], [4.206, 5.884, 1.111], [5.484, 9.194, 8.775], [1.709, 1.298, 8.806], [7.986, 5.012, 9.548], [8.789, 8.813, 4.419], [1.202, 2.517, 2.103], [0.458, 4.242, 4.884], [5.656, 10.101, 3.297], [7.487, 8.574, 9.844], [6.021, 8.533, 5.667], [10.756, 1.675, 10.133], [1.234, 0.081, 0.577], [0.004, 9.906, 5.466], [2.607, 5.088, 6.35], [10.577, 7.083, 2.85], [10.739, 10.136, 2.664], [10.669, 4.252, 10.933], [5.976, 7.51, 2.867], [0.146, 5.31, 7.682], [3.964, 7.632, 10.162], [2.138, 4.53, 0.16], [10.235, 6.486, 5.522], [2.607, 4.637, 2.922], [7.785, 3.413, 7.17], [3.417, 3.249, 8.339], [5.523, 9.276, 0.386], [4.384, 6.78, 4.801], [2.827, 10.628, 9.888], [2.197, 11.167, 3.176], [9.617, 8.267, 7.633], [6.116, 4.07, 0.653], [4.439, 6.992, 7.622], [10.714, 10.977, 8.15], [5.292, 4.832, 3.28], [10.632, 2.811, 7.26], [8.771, 11.164, 6.073], [8.689, 8.587, 1.63], [5.261, 5.274, 9.335], [10.67, 1.135, 3.99], [5.929, 1.145, 4.814], [4.869, 1.17, 2.078], [10.313, 10.151, 10.817], [9.703, 3.497, 2.039], [7.701, 11.053, 0.627], [5.132, 4.844, 6.388], [6.414, 6.697, 0.088], [1.765, 6.463, 4.374], [6.934, 6.977, 7.851], [3.385, 8.636, 2.632]], "Ti": [[9.074, 2.139, 3.101], [8.877, 7.414, 3.018]]}}, "run_times": ["melt and quench on the learned potential PET-MAD-S 1.6 (with VASP's single points, to correct its pressure), 6 runs (100 to 101 atoms): 6,275 to 9,682 s each on 4 vCPUs (AMD EPYC).", "r²SCAN+rVV10 relaxation in VASP, 6 runs (100 to 101 atoms): 686 to 3,603 s each on 16 vCPUs (AMD EPYC, Intel Xeon).", "r²SCAN response to a field in VASP, 4 runs (100 atoms): 3,274 to 7,006 s each on 16 vCPUs (AMD EPYC, Intel Xeon).", "r²SCAN response to a field in VASP (again, by damped steps, as the Born charges had missed their sum rule), 2 runs (100 atoms): 3,664 to 4,976 s each on 16 vCPUs (AMD EPYC, Intel Xeon).", "r²SCAN+rVV10 force constants in VASP, 4 runs (100 atoms): 517 to 1,656 s each on 16 vCPUs (AMD EPYC).", "r²SCAN+rVV10 elastic constants in VASP, 6 runs (100 to 101 atoms): 755 to 2,667 s each on 16 vCPUs (AMD EPYC, Intel Xeon).", "HSE06 levels in VASP, 4 runs (100 atoms): 306 to 668 s each on 16 vCPUs (AMD EPYC).", "r²SCAN optical spectrum in VASP, 4 runs (100 atoms): 534 to 1,820 s each on 16 vCPUs (AMD EPYC)."]}